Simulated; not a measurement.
{"formula": "La2FeGa2Ge4", "space_group": "I4/mmm", "property": "magnetic moments under pressure", "method": {"name": "r²SCAN, from cells of slightly less and more volume with the shape and atoms relaxed, at 0 K", "program": "dft", "known_error": "In our tests of r²SCAN on three strongly magnetic metals, the net moment's fall with pressure was within 12% of the measured one in two of them, but three times too small in YFe₂, and in 29 crystals whose d ln m/d ln V was 1 or more, another meta-GGA found no magnetic order in half, and typically differed by a factor of two in the rest."}, "notes": ["The remaining notes are on the crystal's structure and ground state.", "r²SCAN puts the magnetic metals Cr, Fe and Co too low in energy beside many of their compounds, so one that has been made can seem unstable, most of all where that element is among its competing phases.", "r²SCAN can give a metal moments that are too large, or that the real one lacks, and can choose the wrong order."], "caution": "The crystal's structure or ground state is in some doubt; see the notes after the results.", "structure": {"cell": {"a": 6.361, "c": 8.967}, "sites": [["La", "4d", 0, 0.5, 0.25], ["Fe", "2a", 0, 0, 0], ["Ga", "4e", 0, 0, 0.2862], ["Ge", "8h", 0.284, 0.284, 0]], "relaxed_in": "r²SCAN", "starting_structure": "a calculated one from the Alexandria database"}, "values": {"log_moment_slope_with_log_volume": 0.76, "hydrostatic_bulk_modulus_GPa": 76.4}, "ground_state": {"method": "r²SCAN", "program": "dft", "energy_above_hull_meV_per_atom": 111, "magnetic_order": "antiferromagnetic"}, "notes_on_the_results": {"notes": ["With 2% less and more volume (steps of 0.02 in ln V), and the shape and atoms relaxed, in the same magnetic order, the pressure changes by +1.59 and −1.46 GPa, which is a bulk modulus of 76.4 GPa. Each 1% of volume changes a by 0.34% and c by 0.32%.", "The integral of the spin density's size, which is 0.41 μB per atom, changes by −1.63% when squeezed and by +1.42% when stretched, so d ln m/d ln V is 0.76.", "The remaining notes are on the crystal's structure and ground state.", "In its magnetic order, a distortion strains the crystal by up to 0.3%, which is averaged out in the structure that is given."]}, "run_times": {"this_property": ["r²SCAN relaxation in a fixed cell, 6 runs (18 atoms, 256 k-points, spin-polarised): from 19 s (2 steps) to 84 s (3 steps) on 16 vCPUs, summing to 5.8 min."]}}